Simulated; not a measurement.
{"formula": "Ti2C", "space_group": "Pbcn", "property": "optical response and colour of a metal", "method": {"name": "r²SCAN", "program": "dft", "known_error": "In our tests on 21 metals, its reflectance near 633 nm missed the measured one by 4 percentage points in the median, but by 19 to 28 in copper, TiN and AuAl₂, and in an earlier test by 38 in VN."}, "notes": ["The spectrum is that of independent particles, without local fields or spin–orbit coupling. The free electrons' damping isn't calculated, but taken as 0.1 eV. The transitions between bands are smeared by 0.1 eV, and their lifetimes, which would smooth peaks and dips, are left out.", "A reflectance is a flat surface's at normal incidence, and the colour is that of its mirror reflection in daylight. They and ε are means over polarisations. The film is free-standing and has that mean ε, and the sunlight is AM1.5G. The sphere is far smaller than the wavelength, and a value for a range is a mean over photon energy. The dip is the lowest clear local minimum from 390 to 750 nm, and its place is only rough.", "The lowest plasmon is taken as the first energy at which ε₁ rises through zero with an ε₂ under 2, or under 5 if that zero is sharp. The strongest peak of energy loss can lie far higher. Over 8 eV ε₁ often grazes zero, so the plasmon can be many eV wide, and another zero could have counted. Its energy hasn't been tested against measurement."], "caution": "The crystal's structure or ground state is in some doubt; see the notes after the results.", "structure": {"cell": {"a": 4.938, "b": 5.945, "c": 5.324}, "sites": [["Ti", "8d", 0.2375, 0.1227, 0.0826], ["C", "4c", 0, 0.8663, 0.25]], "relaxed_in": "r²SCAN", "starting_structure": "a calculated one from the Alexandria database"}, "values": {"unscreened_plasma_energy_of_free_electrons_eV": 2.5, "least_unscreened_plasma_energy_over_polarisations_eV": 1.98, "polarisation_of_plasmon_and_onset": "along a", "lowest_plasmon_eV": 19.0, "interband_onset_eV": null, "reflectance_percent": {"450 nm": 42, "550 nm": 42, "633 nm": 45, "650 nm": 47}, "permittivity_at_633_nm": {"ε1": 1.6, "ε2": 13}, "dip_in_reflectance": {"wavelength_nm": 420, "reflectance_percent": 41}, "interband_ε2": {"0.5 eV": 64, "0.75 eV": 45, "1 eV": 29, "1.25 eV": 21, "1.5 eV": 20, "2 eV": 13, "3 eV": 12, "5 eV": 8.5}, "colour_CIELAB": {"L*": 71, "a*": 1, "b*": 1, "C*": 1}, "sunlight_absorbed_by_an_opaque_piece_percent": 49, "daylight_through_a_10_nm_film_percent": 33, "width_of_hyperbolic_range_eV": 0.0, "absorption_of_a_small_sphere_in_water_um2_per_um3": {"400 to 700 nm": 15, "700 to 1350 nm": 6.6}, "mean_interband_ε2_from_800_to_2500_nm": 33}, "ground_state": {"method": "r²SCAN", "program": "dft", "energy_above_hull_meV_per_atom": 67, "magnetic_order": "none"}, "notes_on_the_results": {"notes": ["The free electrons' plasma energy is 2.50 eV (2.9 along a, 2.0 along b and 2.6 along c). The plasmon is given for light polarised along a, where the crystal conducts best. That polarisation's ε₁ first rises through zero at 1.11 eV, but with an ε₂ of 22 that is too damped to count as a plasmon. The lowest zero that is sharp, or has little loss, is the plasmon at 19.00 eV.", "Up to 8 eV, the mean ε₂ of the transitions between bands has a local peak of 13 at 6.0 eV. For light polarised along a, the ε₂ of the transitions between bands is already over 1 at 0.3 eV, the lowest energy that is looked at, so no onset is given. A clear window, in which it stays under 1 just above the plasmon, is looked for only where the plasmon lies under 5 eV.", "At 633 nm, by axis, ε is 3.0 + 14i along a, −1.2 + 13i along b and 2.9 + 13i along c. Depending on the polarisation, it reflects 44% along a, 49% along b and 42% along c, a contrast of 7 points.", "The absorption of a small sphere of it in water has no strong, clear peak between 0.5 and 5 eV, but rises to 45 μm² per μm³ by 5 eV. The sphere's plasmon needs ε₁ near −3.5 and a small ε₂.", "From 1.12 eV to 2.02 eV, ε₁ is negative for one polarisation and positive for another, and that is the widest of several such stretches. But to count as hyperbolic it has to be larger in size than ε₂ in both, and no such range is 0.05 eV wide. Within that stretch it comes nearest at 1.27 eV, where ε is 3.4 + 19i along a, −1.8 + 27i along b and −3.0 + 16i along c.", "The remaining notes are on the crystal's structure and ground state.", "Another structure of this formula, one from the Materials Project in space group Fd-3m, lies 62 meV per atom below the crystal."]}, "run_times": {"this_property": ["r²SCAN single point with independent-particle optics (12 atoms, 420 k-points, 210-point k-mesh for the optics, 147 bands, k·p interpolation between the k-points): 1.8 min on 4 vCPUs (AMD EPYC)."]}}